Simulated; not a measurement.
{"film": "amorphous In–Ga oxide (In:Ga = 1:1)", "defect": "one added H", "method": "Plane-wave PAW DFT in VASP 6.6.1, with the potentials In_d, Ga_d_GW, Zn, O and H, at 450 eV, in a periodic amorphous cell of about 72 metal atoms, made self-consistent at the one k-point (¼, ¼, ¼). Each run begins with a rough one in PBEsol, which in a charged cell gives a BRMIX warning, as it starts from neutral atoms. Every run is a single point at a structure that r²SCAN relaxed in our DFT code, in a cell that a learned potential had quenched. A defect's structure is a minimum from a search about one site. It needn't be the lowest there, nor its charge the stable one. The cell has one defect for about 100 O, and a uniform background cancels any charge. Its O are matched to the perfect film's by the least movement, which also names any vacant site, and a distance from the defect is from the nearest of that site and its H. r²SCAN and LAK are meta-GGAs, and HSE06 is a screened hybrid. A shift is a core electron's binding energy, as XPS sees it, less its element's mean in the perfect cell. An initial-state shift has no hole, and is that of the depth of r²SCAN's 1s level, for the metals too. A shift with the hole comes from the cost in total energy of taking an electron from one atom's O 1s, In 3d, Ga 2p or Zn 2p shell and out of the cell, while the valence electrons relax, without spin, and the atoms and the other core electrons are held. That cost less the 1s level's depth is set against its mean over eight O, or two atoms of that metal, drawn at random from the perfect cell, and the difference is added to the initial-state shift. A defect's cell is aligned with the perfect one on the levels of the half of the atoms that lie furthest from the defect. The atoms described are any hydroxyl's O, the nearest metal to any H on metal and, where electrons are trapped, the nearby metal or pair of metals whose spheres gain most s electrons in r²SCAN. Beside an H, those must also match the metals that hold the electrons in our DFT code. If that leaves no O or no metal, the most changed one is added, which is that within 4 Å whose 1s level the defect moves most, up or down. In, Ga and Zn count as bonded to O within 2.65, 2.35 and 2.5 Å, and to H within 2.45, 2.2 and 2.25, and H to O within 1.3.", "film's_making": "The film is modelled by 8 cubic, periodic and stoichiometric cells of 180 atoms, with no surface and no hydrogen of their own. A learned potential cooled each from a melt, at 10 K/ps from 1,900 to 700 K, at no pressure. r²SCAN relaxed the cells to zero pressure, though a cube keeps a shear stress of about 1 GPa, and aged them: it put a vacancy (neutral, and +2) or a proton at each O, or a hydride beside each metal atom, relaxed, undid that and relaxed again, and kept any form that was over 0.04 eV lower with no O–O or metal–metal bond. A wider search can still find lower ones. A sputtered or ALD film isn't made so, and its structure may differ.", "known_errors": "An initial-state shift can have the wrong sign beside a defect: in our first 450 or so defects, r²SCAN's hole added 0.4 to 1.0 eV at a hydroxyl, and took 0.3 to 1.0 eV from a metal with trapped electrons, 0.2 ± 0.1 from a hydride's metal and 0.1 ± 0.2 from an O beside a vacancy. Beside a charged defect that was alone, with no free carriers, the shifts would be roughly 0.2 eV higher for each positive charge and lower for each negative one, which can be 100% of them, and that isn't added. The few drawn atoms leave the zero of the shifts with a hole unsure by about 0.04 eV, or 8% of a shift of 0.5 eV. In five defects' cells, a cutoff of 600 eV or four k-points moved r²SCAN's shifts by at most 0.01 eV, or 2% of their mean size. Between gases, such shifts were within about 5% of those of PySCF with all electrons, though each metal had only two or three gases. No larger cell was tried, and no second code has repeated a film.", "lab_check": "Against hydroxyls' measured O 1s shifts in eight crystalline hydroxides and oxyhydroxides, r²SCAN's were 14% (0.16 eV) off on average, mostly too small, which passes our bar of 25%. LAK's and HSE06's were 12% off. In amorphous InGaZnO₄, ZnGa₂O₄ and ZnAl₂O₄, seven separations of O 1s from a metal's line, less the same in that metal's own oxide, were 92% (0.23 eV) off in r²SCAN, which misses that bar, though the sources themselves scatter by 0.1 to 0.3 eV. The shifts of metal–metal bonds in GaSe and InSe had the right sign and were 33% too small, but are too few for a test. No shift at a vacancy or a hydride was checked.", "series": "XPS shifts: added H atoms in amorphous In–Ga oxide (In:Ga = 1:1)", "cell": {"name": "cell 5, site 125", "atoms_with_no_defect": "In36 Ga36 O108", "side_Å": 13.21, "film's_density_g/cm³": 6.02}, "charge": "+1", "hydrogen_is": "a hydroxyl", "atoms_within_4_Å_of_the_defect_or_described_below,_by_their_numbers_in_this_cell,_xyz_in_Å": "H 180: 0.00 0.00 0.00; O 169: 0.64 0.80 -0.18; O 91: -0.98 -1.06 -0.03; Ga 60: -0.38 2.37 0.14; Ga 59: -1.47 -1.49 1.66; In 31: -2.18 -0.09 -1.70; In 5: 2.64 0.61 0.62; O 149: -0.41 -1.10 -2.53; O 147: -2.06 1.84 -0.40; In 30: 0.04 -2.59 -1.07; In 9: 1.36 0.07 -2.58; O 152: -2.17 0.14 2.34; O 75: -0.10 -1.31 2.92; O 145: 3.06 0.05 -1.39; O 178: -0.42 2.73 1.98; O 125: 2.00 1.37 2.53; O 130: 0.00 1.53 -3.29; O 164: 2.11 -2.95 -0.99; O 120: 0.55 3.66 -0.73; O 104: -3.88 -0.17 -0.47; Ga 62: -1.08 0.15 3.81", "atoms": [{"line": "O 1s of atom 169", "is": "a hydroxyl's O", "neighbours_(and_how_many_O_each_metal_has)": "Ga at 1.89 Å (4 O), In at 2.16 Å (5 O), In at 2.61 Å (6 O); H at 1.040 Å", "from_the_defect_Å": 1.04, "in_the_perfect_film": "Ga at 1.83 Å (4 O), In at 2.08 Å (5 O), In at 2.22 Å (6 O)", "moved_from_there_Å": 0.24, "initial-state_shift_in_r²SCAN_eV": 1.09, "of_which_the_change_from_the_perfect_film_eV": 1.22, "shift_with_the_hole_eV": {"r²SCAN": 1.57, "LAK": 1.69, "HSE06": 1.59}}, {"line": "Ga 2p of atom 60", "is": "the most changed metal within 4 Å", "neighbours": "O at 1.81, 1.84, 1.88 and 1.89 Å; nearest metal Ga at 3.18 Å", "from_the_defect_Å": 2.4, "in_the_perfect_film": "O at 1.83, 1.84, 1.86 and 1.91 Å; nearest metal Ga at 3.20 Å", "moved_from_there_Å": 0.17, "initial-state_shift_in_r²SCAN_eV": 0.43, "of_which_the_change_from_the_perfect_film_eV": 0.34, "shift_with_the_hole_eV": {"r²SCAN": 0.45, "LAK": 0.47, "HSE06": 0.47}}], "other_atoms_within_4_Å": {"columns": "the atom (and its neighbours), its distance from the defect in Å, its initial-state shift in r²SCAN, and the change in that from the perfect film, in eV", "rows": ["O 91 (In2Ga) 1.44 0.32 0.75", "Ga 59 (4 O) 2.67 -0.17 0.23", "In 31 (6 O) 2.77 0.26 0.31", "In 5 (5 O) 2.78 0.03 0.25", "O 149 (In4) 2.79 0.44 0.28", "O 147 (In2Ga2) 2.79 0.63 0.16", "In 30 (5 O) 2.80 0.07 0.20", "In 9 (6 O) 2.92 0.29 0.28", "O 152 (InGa2) 3.20 0.36 0.06", "O 75 (Ga3) 3.20 0.39 -0.01", "O 145 (In3) 3.36 -0.13 0.32", "O 178 (Ga3) 3.40 1.09 0.11", "O 125 (InGa2) 3.50 0.27 0.07", "O 130 (InGa2) 3.63 -0.33 0.15", "O 164 (InGa2) 3.76 -0.22 0.04", "O 120 (In2Ga) 3.77 0.17 0.21", "O 104 (In2Ga) 3.91 -0.33 0.15", "Ga 62 (4 O) 3.96 0.44 0.02"]}, "initial-state_shifts_in_r²SCAN_of_the_cell's_107_O_other_than_a_hydroxyl's": {"mean_change_from_the_perfect_film_of_the_12_within_4_Å_eV": 0.19, "greatest_eV": {"here": 1.09, "at_the_same_sites_in_the_perfect_film": 0.98}, "number_over_+0.8_eV": {"here": 2, "at_the_same_sites_in_the_perfect_film": 2}}, "rough_addition_to_the_shifts_beside_the_defect_if_it_were_alone,_with_no_background_or_free_carriers,_as_a_point_charge_in_the_film's_calculated_static_permittivity_eV": 0.2, "mean_seconds_for_one_hole_on_16_vCPUs,_with_the_last_two_starting_from_r²SCAN's_orbitals": {"the start in PBEsol": 286, "r²SCAN": 429, "LAK": 576, "HSE06": 2839}, "run_times": ["r²SCAN ground state, with core levels and field gradients, in VASP, 2 runs (180 to 181 atoms): 642 to 792 s each on 16 vCPUs (AMD EPYC, Intel Xeon).", "single points with a core hole in r²SCAN, then LAK, then HSE06, in VASP, 2 runs (181 atoms): 3,131 to 5,130 s each on 16 vCPUs (AMD EPYC, Intel Xeon).", "LAK ground state, with core levels and field gradients, in VASP (181 atoms): 1,099 s on 16 vCPUs (AMD EPYC).", "HSE06 ground state, with core levels and field gradients, in VASP (181 atoms): 2,186 s on 16 vCPUs (AMD EPYC)."]}